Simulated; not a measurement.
{"formula": "Bi2O2Se", "space_group": "I4/mmm", "property": "relaxed structure and ground state", "method": {"name": "PBE", "program": "VASP 6.6.1", "in_general": "The crystal is relaxed with density functional theory in VASP, a plane-wave PAW code, using PBE, a GGA functional, with spin. DFT starts from a learned potential's guess (PET-MAD or PET-OMat) where that lies near the starting structure, and from the starting structure too where the guess goes far. A few collinear magnetic orders are tried wherever a moment survives, and the relaxation keeps the starting symmetry unless such an order lowers it. All this is at 0 K, for perfectly ordered crystals, without zero-point energy, spin–orbit coupling, a Hubbard U or long-range dispersion forces. VASP gives the energies, forces and stresses, and our own optimiser moves the atoms and the cell, with the stress corrected for the finite cutoff.", "caveats": ["Spin–orbit coupling, which is left out, may narrow or close this gap. In our tests on 266 insulators with bismuth, pooled over methods from PBE and r²SCAN to hybrids and G₀W₀, it took 0.45 eV off the gap in the median, and up to 1.7."]}, "values": {"volume_Å3_per_atom": 19.15, "density_g_per_cm3": 9.17, "formation_energy_eV_per_atom": -0.947, "band_gap_eV": 0.4, "least_direct_gap_eV": 1.31, "magnetic_order": "none"}, "structure": {"cell": {"a": 3.928, "c": 12.414}, "sites": [["Bi", "4e", 0, 0, 0.3527], ["O", "4d", 0, 0.5, 0.25], ["Se", "2a", 0, 0, 0]], "relaxed_in": "PBE", "starting_structure": "a calculated one from the Materials Project", "before_relaxation": {"space_group": "I4/mmm", "cell": {"a": 3.891, "c": 12.249}, "sites": [["Bi", "4e", 0, 0, 0.3527], ["O", "4d", 0, 0.5, 0.25], ["Se", "2a", 0, 0, 0]]}}, "notes_on_the_results": {"notes": ["Relaxed Bi₂O₂Se: space group I4/mmm, 5 atoms in the primitive cell, 19.15 Å³ per atom, 9.17 g/cm³", "Neighbours: Bi has 4 O at 2.34 Å and 4 Se at 3.33 Å. O has 4 Bi at 2.34 Å. Se has 8 Bi at 3.33 Å. The shortest Bi–Bi distance is 3.66 Å.", "Formation energy: −0.947 eV per atom, from rhombohedral Bi (space group R-3m), O₂ molecules and trigonal Se (space group P3_121).", "Magnetism: no moments survive from a start with parallel spins.", "Band gap (PBE): 0.40 eV, indirect, from the zone-boundary point k = (0.5, 0, 0.5) to Γ. The least direct gap is 1.31 eV, at Γ. Spin–orbit coupling, which is left out, may narrow or close this gap. In our tests on 266 insulators with bismuth, pooled over methods from PBE and r²SCAN to hybrids and G₀W₀, it took 0.45 eV off the gap in the median, and up to 1.7. Here k is in the reciprocal axes of the conventional cell."]}, "run_times": {"this_calculation": ["VASP, PBE single point (5 atoms, 75 k-points, spin-polarised, light settings): 18 s on 16 vCPUs (Intel Xeon).", "The learned potential PET-OMat, finite-difference Hessian to precondition DFT's relaxation, 2 runs (5 atoms): 9 s each on 4 vCPUs (AMD EPYC).", "VASP, PBE relaxation, 2 runs (5 atoms): 27 s (243 k-points, 2 steps) and 38 s (100 k-points, 3 steps) on 16 vCPUs (AMD EPYC).", "VASP, PBE single point with band energies (5 atoms, 243 k-points, bands at 148 k-points): 47 s on 16 vCPUs (AMD EPYC).", "Together these used 36 vCPU-minutes."]}}